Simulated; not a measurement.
{"step": "C2H5* → C2H4* + H*", "face": "Ru(10-15)", "about": "Part of a network of reactions for the thermal atomic layer deposition of Ru on itself. The slab was cut from the crystal at rev-vdW-DF2's lattice (a = 2.711, c = 4.276 Å), and is 7.2 Å thick, with its lowest 50% of atoms held. It has narrow (0001) terraces, between steps of both close-packed sorts. In rev-vdW-DF2's tests of this slab with Cl, CO and an adatom, a finer k-mesh than the energies' moved an energy of adsorption by up to 0.01 eV (0.6%), a wider cell (where the site was the same) by 0.01 eV (0.6%), and more held layers by 0.13 eV (7.0%), where the percentages are of those energies' mean size.", "method": "Plane-wave PAW DFT in our DFT code. rev-vdW-DF2 made the structures and vibrations, from starts that learned potentials proposed, and r²SCAN+rVV10, optB88-vdW and RPBE are single points on those structures. optB88-vdW is close kin to rev-vdW-DF2, so their agreement shows little, and RPBE has no dispersion, so it binds large fragments too weakly. A star marks what is adsorbed. Each fragment is alone in its cell on a clean face, where a film that grows is crowded and rough. Energies are electronic, with no zero-point energy unless they say so. The slab is Ru80, with its lowest 40 atoms held, in a cell of 1.35 nm² by 25 Å, with a dipole correction. Its k-mesh is 2×2 shifted for structures and 3×3 for energies, which are extrapolated from a Gaussian smearing of 0.2 eV. Each energy had a search for lower electronic states. rev-vdW-DF2's also tested for a magnet, and the other methods have spin only where it found one. Wavenumbers are with the slab held still, so by the reduced mass the stretch of a bond to one of its atoms is too low, by up to about half where that atom is much the lighter. Reactants and products are each at their lowest found, and apart, from runs that aren't among those timed here. Atoms count as bonded within 1.22 times the sum of their covalent radii plus 0.1 Å, and hollows of different stacking aren't told apart.", "search": "The learned potential PET-MAD began 18 scans and 40 guesses with the bonds half made, and refined the lowest, which it also tried at 24 other places. Another learned potential climbed from 32 copies of the lowest tops. DFT tried 4 of the lowest paths, and a lower one may exist. Moves between sites and conformers are taken to be faster than the step. One calculator jumped between all these structures, which is the likely cause of any warning on its trajectory's energy.", "known_errors": ["Against 15 barriers of small molecules on Ru, Rh, Ir and NiAl, derived from measurements (three are those of functionals that match molecular beams, one of them RPBE), the mean absolute error was 0.41 eV (46% of the mean size) in rev-vdW-DF2, 0.50 (55%) in r²SCAN+rVV10, 0.35 (39%) in optB88-vdW and 0.16 (18%) in RPBE. On average rev-vdW-DF2 put the 7 from the gas 0.56 eV (77%) too low, the 5 splittings on the surface 0.29 eV (31%) too low and the 3 recombinations 0.28 eV (22%) too high. In rev-vdW-DF2, 29 differences between them of over 0.2 eV (0.87 on average) were 58% off, and 86% had the right sign. So rev-vdW-DF2 missed our pass mark (0.2 eV and 25%, with differences under 50% off and 85% right in sign). RPBE met it. Trends between faces are barely tested. No measured case had a halogen, a precursor or a large ligand, or was on Mo or a silicide.", "A random 162 steps were searched again on PET-MAD alone, about three times as hard and from another seed. In rev-vdW-DF2 its top was over 0.1 eV lower (about 14% of a typical barrier) in 24, and that much higher in 11. Only 10 of the lower ones were converged saddles that lead to the products, and those were at most 0.5 eV lower.", "As a test of the program alone, VASP made r²SCAN+rVV10 single points on the same structures for 1099 steps of smaller fragments without spin. Its barriers differed from our DFT code's by a mean 0.004 eV (0.6% of their mean size), and by at most 0.03."], "outcome": "The top is a saddle that was converged on DFT's forces, with a negative curvature along its mode. DFT relaxations from its two sides gave the structures before and after it. Those could stop at 0.05 eV/Å, so either may be a shelf and no true minimum.", "top_above_the_reactants_eV": {"rev-vdW-DF2": 0.1, "r²SCAN+rVV10": 0.1, "optB88-vdW": 0.12, "RPBE": 0.12, "range": "0.02 eV, 18% of their mean size (0.02 eV without RPBE)"}, "reaction_energy_eV": {"rev-vdW-DF2": -0.53, "r²SCAN+rVV10": -0.58, "optB88-vdW": -0.53, "RPBE": -0.48, "range": "0.10 eV, 19% of their mean size (0.05 eV without RPBE)", "signs": "agree"}, "rates": {"about": "By transition-state theory, at kT/h over the highest in free energy of the top and the two sides, with no tunnelling, diffusion or count of equivalent paths. Where two fragments meet, a constant is per site, and is to be multiplied by both coverages. The adsorbate's atoms vibrate harmonically on a rigid slab, with imaginary modes and those under 50 cm⁻¹ raised to that, which understates the entropy of what is loosely bound.", "°C": [200, 300, 400], "forward": {"rev-vdW-DF2_zero_point_change_to_the_top_eV": -0.1, "rev-vdW-DF2_prefactor_over_the_top_at_300_°C_per_s": "8.6e+12", "log10_rate_constant_per_s": {"rev-vdW-DF2": [12.9, 12.9, 13.0], "r²SCAN+rVV10": [12.9, 12.9, 13.0], "optB88-vdW": [12.6, 12.7, 12.8], "RPBE": [12.6, 12.7, 12.8], "range": [0.3, 0.2, 0.2], "range_without_RPBE": [0.3, 0.2, 0.2]}}, "backward": {"rev-vdW-DF2_zero_point_change_to_the_top_eV": 0.0, "rev-vdW-DF2_prefactor_over_the_top_at_300_°C_per_s": "1.1e+13", "log10_rate_constant_per_s": {"rev-vdW-DF2": [6.3, 7.5, 8.4], "r²SCAN+rVV10": [5.8, 7.1, 8.0], "optB88-vdW": [6.0, 7.3, 8.1], "RPBE": [6.6, 7.7, 8.6], "range": [0.8, 0.6, 0.6], "range_without_RPBE": [0.5, 0.4, 0.4]}}}, "in_rev-vdW-DF2": {"apart": {"C2H5*": "C to 2 Ru; C to 1 Ru; H to 1 Ru", "C2H4*": "C to 1 Ru; C to 2 Ru", "H*": "H to 2 Ru"}, "along_the_path": {"before": {"eV_against_the_top_on_the_structures_mesh": -0.1, "parting_C4–H7_Å": 1.19, "bonded": "C to 2 Ru; C to 1 Ru; H to 1 Ru"}, "top": {"eV_against_the_top_on_the_structures_mesh": 0.0, "parting_C4–H7_Å": 1.47, "bonded": "C to 2 Ru; C to 1 Ru; H to 1 Ru"}, "after": {"eV_against_the_top_on_the_structures_mesh": -0.43, "parting_C4–H7_Å": 2.51, "bonded": "C to 2 Ru; C to 1 Ru; H to 3 Ru"}}, "at_the_top": {"bonds_to_the_slab_Å": {"C1–Ru(s)": [2.22, 2.31], "C4–Ru(s)": [2.24], "H7–Ru(s)": [1.74]}, "own_bonds_Å": {"C1–H2": 1.09, "C1–H3": 1.13, "C1–C4": 1.47, "C4–H5": 1.09, "C4–H6": 1.09}, "bader_charge_e": -0.24, "bader_charges_e": {"C1": -0.24, "H2": 0.05, "H3": 0.01, "C4": -0.1, "H5": 0.05, "H6": 0.06, "H7": -0.07}, "work_function_eV": {"clean": 4.87, "with_it": 4.46}, "d_band_centre_of_the_bonded_atoms_when_clean_eV": -1.32, "largest_move_of_a_slab_atom_Å": 0.09, "wavenumbers_cm-1": "783i 60 131 161 323 360 480 659 850 971 996 1079 1116 1194 1344 1411 1672 2658 2999 3038 3075", "structure_Å": "C1 0.00 0.00 1.65; H2 -1.09 0.04 1.78; H3 0.51 0.96 1.95; C4 0.66 -1.20 2.18; H5 1.65 -1.06 2.62; H6 0.02 -1.86 2.76; H7 1.02 -2.30 1.28; Ru(s) 0.43 1.44 -0.11; Ru(s) 0.68 -1.25 -0.06"}}, "run_times": ["a search for a fragment's poses with the learned potential PET-MAD (87 atoms): 166 s on 16 vCPUs (AMD EPYC).", "a search for a step's saddles with the learned potential PET-MAD (87 atoms): 776 s on 16 vCPUs (AMD EPYC).", "rev-vdW-DF2 search for a saddle and its ends in our DFT code, with the learned potential PET-MAD choosing the steps, 2 runs (87 atoms): 486 to 1,020 s each on 16 vCPUs (AMD EPYC).", "rev-vdW-DF2 relaxation of a slab in our DFT code (80 atoms): 45 s on 16 vCPUs (AMD EPYC).", "rev-vdW-DF2 single point on a slab in our DFT code, with a search for lower electronic states, 3 runs (80 to 87 atoms): 31 to 1,225 s each on 16 vCPUs (AMD EPYC, Intel Xeon).", "r²SCAN+rVV10 single point on a slab in our DFT code, with a search for lower electronic states, 2 runs (80 to 87 atoms): 170 to 220 s each on 16 vCPUs (AMD EPYC).", "optB88-vdW single point on a slab in our DFT code, with a search for lower electronic states, 2 runs (80 to 87 atoms): 45 to 72 s each on 16 vCPUs (AMD EPYC).", "RPBE single point on a slab in our DFT code, with a search for lower electronic states, 2 runs (80 to 87 atoms): 39 to 49 s each on 16 vCPUs (AMD EPYC).", "searches for saddles and their ends with a learned potential, and not DFT (87 atoms): 17 s on one shared H100.", "rev-vdW-DF2 force constants of an adsorbate by finite differences in our DFT code, 2 runs (87 atoms): 406 to 488 s each on 16 vCPUs (AMD EPYC)."]}